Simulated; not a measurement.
{"formula": "Zr4AgZn5", "space_group": "P4/mmm", "property": "relaxed structure and formation energy", "method": {"name": "r²SCAN", "program": "dft", "known_error": "On alloys and other crystals with few anions or none in our tests, it missed measured formation enthalpies by 0.05 eV per atom and volumes by 1.5% on average. Its competing phases and elements may have used any of our builds. Put on one zero, their energies agreed within 0.13 meV per atom in nine of ten, but about one magnetic run in fifty ended in another state."}, "notes": ["A learned potential took the relaxation's first steps, and DFT finished it. No distortion of lower symmetry was looked for, except any that an order of spins or orbitals brings, so the crystal may be unstable against one.", "The hull is built from a list of measured and predicted phases of these elements, in the same method. Most of those were relaxed by a learned potential and then loosely by DFT, which in a few left the potential's cell as it was.", "In our tests the cohesive energies of 22 transition metals missed by 0.4 eV per atom on average, and a compound carries its elements' errors in proportion.", "The states at the Fermi level are averaged over about 0.1 eV.", "A label such as Zr1 counts that element's sites, in the structure's order.", "The formation energy is relative to ω-Zr (lower in r²SCAN than its usual form), fcc Ag and hcp Zn.", "Our list of phases has no other structure of this formula, so none was compared."], "values": {"formation_energy_eV_per_atom": -0.25, "energy_above_hull_meV_per_atom": 64, "cohesive_energy_eV_per_atom": 3.55, "band_gap_eV": 0.0, "states_at_fermi_level_per_eV_per_atom": 0.37, "unenhanced_sommerfeld_coefficient_mJ_per_K2_per_mol_of_atoms": 0.86, "density_g_per_cm3": 7.47, "volume_Å3_per_atom": 17.79, "magnetic_order": "none", "dimensions_of_bonding": 3, "is_polar": false, "nearest_neighbours_Å": {"Ag–Zn": 2.74, "Zr–Zn": 2.86}, "neighbours": {"Zr1": "8 Zn (4 at 2.89 and 4 at 2.90 Å), 1 Ag at 3.22 Å and 5 Zr (4 at 3.26 and 1 at 3.45 Å)", "Zr2": "8 Zn at 2.86 Å and 6 Zr (4 at 3.26, 1 at 3.39 and 1 at 3.45 Å)", "Ag": "8 Zn at 2.74 Å and 2 Zr at 3.22 Å", "Zn1": "8 Zr at 2.86 Å and 4 Zn at 3.26 Å", "Zn2": "4 Ag at 2.74 Å, 4 Zr at 2.89 Å and 5 Zn (1 at 2.94 and 4 at 3.26 Å)", "Zn3": "8 Zr (4 at 2.86 and 4 at 2.90 Å) and 4 Zn at 3.26 Å"}, "shortest_distances_of_other_pairs_Å": {"Ag–Ag": 3.26}, "lowest_mixture_of_other_formulas": [{"formula": "ZrZn2", "space_group": "Fd-3m", "share_of_atoms": 0.6, "formation_energy_eV_per_atom": -0.374, "structure_is_from": "the Materials Project"}, {"formula": "ZrAg", "space_group": "P4/nmm", "share_of_atoms": 0.2, "formation_energy_eV_per_atom": -0.123, "structure_is_from": "the Materials Project"}, {"formula": "ZrZn", "space_group": "Pm-3m", "share_of_atoms": 0.2, "formation_energy_eV_per_atom": -0.322, "structure_is_from": "the Materials Project"}], "energy_above_that_mixture_meV_per_atom": 64}, "structure": {"cell": {"a": 3.261, "c": 16.723}, "sites": [["Zr", "2g", 0, 0, 0.1923], ["Zr", "2g", 0, 0, 0.3986], ["Ag", "1a", 0, 0, 0], ["Zn", "1d", 0.5, 0.5, 0.5], ["Zn", "2h", 0.5, 0.5, 0.088], ["Zn", "2h", 0.5, 0.5, 0.297]], "relaxed_in": "r²SCAN", "before_relaxation": {"source": "a calculated one from the Alexandria database", "space_group": "P4/mmm", "cell": {"a": 3.288, "c": 16.812}, "sites": [["Zr", "2g", 0, 0, 0.1929], ["Zr", "2g", 0, 0, 0.3987], ["Ag", "1a", 0, 0, 0], ["Zn", "1d", 0.5, 0.5, 0.5], ["Zn", "2h", 0.5, 0.5, 0.0896], ["Zn", "2h", 0.5, 0.5, 0.2972]]}}, "notes_on_the_results": {"notes": ["No lower state came from starting with parallel or opposed spins."]}, "run_times": {"relaxation_and_ground_state": ["The learned potential PET-MAD, first guess at the structure, which DFT may not use (10 atoms): 13 s on 4 vCPUs (Intel Xeon).", "r²SCAN single point, 7 runs (10 atoms): from 11 s (256 k-points, light settings) to 27 s (256 k-points, spin-polarised, light settings) on 4 vCPUs (AMD EPYC), summing to 2.4 min.", "r²SCAN single point, 5 runs (20 atoms, 128 k-points, spin-polarised, light settings): 10 to 15 s each on 16 vCPUs (AMD EPYC), summing to 64 s.", "r²SCAN relaxation (10 atoms, 256 k-points, 6 steps): 12 s on 16 vCPUs (AMD EPYC).", "r²SCAN single point with band energies (10 atoms, 288 k-points, bands at 141 k-points): 11 s on 16 vCPUs (AMD EPYC).", "Together these used 34 vCPU-minutes."]}}